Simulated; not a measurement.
{"title": "Infrared bands before and after a step. First ligand exchange, on β-Si₃N₄(0001) with 6.0 NH₂ and 6.0 NH per nm²: Si(nPr)(OMe)₃ binds at N–H and loses OMe as MeOH", "sort": "first ligand exchange", "process": "Steps of this sort occur in an inhibitor's adsorption for area-selective deposition. These molecules and this surface are one of many combinations that were calculated for comparison, and need not be a working process.", "equation": "N–H* + Si(nPr)(OMe)₃ → N–Si(nPr)(OMe)₂* + MeOH", "notation": "A star marks what is bound to the surface. nPr is propyl and OMe is methoxo.", "surface": "β-Si₃N₄(0001) with 6.0 NH₂ and 6.0 NH per nm²", "molecules": ["Si(nPr)(OMe)₃, trimethoxy(propyl)silane", "MeOH, methanol"], "series": [{"series": "on several surfaces: Si(nPr)(OMe)₃ binds at X–H and loses OMe as MeOH", "what_changes": "the surface", "here": "β-Si₃N₄(0001) with 6.0 NH₂ and 6.0 NH per nm²"}, {"series": "on β-Si₃N₄(0001) with 6.0 NH₂ and 6.0 NH per nm²: Si(nPr)L₃ binds at N–H and loses L as HL", "what_changes": "the ligand L", "here": "OMe"}, {"series": "on β-Si₃N₄(0001) with 6.0 NH₂ and 6.0 NH per nm²: a precursor of Si binds at N–H and loses OMe as MeOH", "what_changes": "the rest of the precursor", "here": "Si(nPr)(OMe)₃"}], "method": {"structures": "The slab was cut from the bulk crystal, with five atomic planes. Its lowest layers are held at the bulk's places, and their cut bonds are capped with H. Its top was annealed with the learned potential PET-MAD-S 1.6, and r²SCAN+rVV10 then chose among several forms. The cell has r²SCAN+rVV10's own lattice constants. The crystal's own narrow channels run straight through the slab, to its held back. A learned potential (or in a few steps a rule) proposed the step's product, and r²SCAN+rVV10 in our DFT code relaxed it and the surface before the step. Lower forms may exist. The periodic cell is 13.16 by 13.16 Å at 120°, with about 10 Å of vacuum along z. For this record each method relaxed all but the 60 held atoms again, in that same cell, by our quasi-Newton optimiser on VASP's forces, to 0.015 eV/Å unless a doubt says otherwise.", "dft": "Plane-wave PAW DFT in VASP 6.6.1, with a cutoff of 520 eV, the Γ point alone, Gaussian smearing of 0.01 eV, a dipole correction, and no spin unless a note says so. A value is r²SCAN+rVV10's unless it names another method.", "vibrations": "Each method's force constants are from central differences of its forces, at ±0.03 Å, or ±0.015 Å for an H on C, N, O, F or another H. Only the atoms whose positions are listed move: the added and the reacting groups, some other groups whose bond to H the step stretches, shortens or turns, and some of the atoms that hold them. The others are held in place, and atoms that a translation of the slab relates share their constants.", "bands": "A band gathers nearby modes with one assignment, and gives their summed intensity and their mean wavenumber, weighted by the intensities of r²SCAN+rVV10's modes. Another method's modes, and those with every moving H replaced by D, are matched by overlap, and left out where that is poor. Modes under 300 cm⁻¹ aren't given, nor the slab's own, nor most that are dark because like groups move out of phase. A band's coupling is the kinetic energy that the held neighbours would have as free masses, as a share of its own. It's stated from 4%, where the band is less sure, and the band is left out from 8%, or from 30% for a ligand's own motion. Some that are given still lie among the slab's own phonons, and would mix with them.", "assignments": "Our code makes the assignments, by each bond's share of the potential energy and the bends' kinetic energies. Shares are rough for bends, and for bonds in a ring or a bridge, so a name with a share under half is unsure too. “On” lists a group's bonded neighbours, and a dash says nothing of a bond's order. Symmetric and antisymmetric compare a bridge's bonds to like atoms, and otherwise the like bonds of the atom that is named first. A skeletal bend changes the directions of the named atom's bonds to heavy atoms. Its share is scaled down above 1100 cm⁻¹, where such motion is mostly recoil. A group is called hydrogen-bonded if its H points towards a C, N, O or F within 2.2 Å, and weakly so within 2.6 Å. Those limits are 2.3 and 2.9 Å for a heavier chalcogen or halogen, and 1.8 and 2.05 Å for a hydride. A force constant is the Cartesian one between the bond's two atoms, along the bond, and not a valence one.", "intensities": "An intensity is the usual double-harmonic one, per mole of cells, for only the named directions of the field. The normal one is from the slope of the whole cell's dipole, so it includes the slab's screening, and is that for a field in the vacuum. That slope is found from the forces in fields of ±0.1 V/Å in PBEsol, and otherwise from the displacements. The in-plane one sums both directions, from PBEsol's Born charges by perturbation theory, with no dipole correction. These are rough on so few k-points, and what their sum misses zero by is taken off the slab's own heavy atoms. ", "anharmonicity": "“With anharmonicity” is an estimate for stretches of H, which takes each bond as a Morse oscillator whose exponent is from DFT's forces at ±0.06 Å, with one exponent for all of a carbon's H. It's rough for hydrogen-bonded groups."}, "known_errors": ["Against 27 measured bands of groups on oxides and nitrides, mostly as powders or films, r²SCAN+rVV10's wavenumbers (with anharmonicity for stretches of H, and otherwise harmonic) are a median 1.5% off, or 27 cm⁻¹, with 11 too high. 25 are within 6%, and the worst is 9% off. Of 24 differences of 20 cm⁻¹ or more between like bands, 19 have the right sign, and their median error is 60%. 2 more measured bands couldn't be matched with a calculated one. 1 hadn't finished, and couldn't turn the verdict. That missed our marks, which were a median of 2.5%, nine in ten within 6%, four signs in five, and differences to 50%.", "Intensities weren't checked on surfaces. In 21 measured bands of 8 small gases, r²SCAN+rVV10's are a median 18% off, and lie between 0.7 and 1.6 times the measured ones, which are themselves unsure by 10 to 20%.", "The former's intensities of over 10 km/mol changed by a median of under 1% (at most 87%).", "The former's intensities of over 10 km/mol changed by a median 3% (at most 25%).", "Wavenumbers are unscaled, and are for this one structure at rest, with its periodic images moving in phase. Overtones, Fermi resonances, line widths, temperature, other conformers and sites, and coupling to groups that are held are all left out."], "before_the_step": {"moving_atoms": "Si₃N₃H₆", "modes_given": "15 of 36", "bands": [{"assignment": "antisymmetric N–H stretch of weakly hydrogen-bonded NH₂ on Si", "at": "N134 N143 N152", "modes": 3, "harmonic_per_cm": {"r²SCAN+rVV10": 3600, "rev-vdW-DF2": 3491, "PBEsol": 3509}, "with_anharmonicity_per_cm": 3441, "harmonic_with_D_per_cm": 2654, "bond_Å": {"r²SCAN+rVV10": 1.011, "rev-vdW-DF2": 1.021, "PBEsol": 1.023}, "force_constant_eV_per_Å2": 41.8, "hydrogen_bond": "2.24 Å from H to N"}, {"assignment": "symmetric N–H stretch of weakly hydrogen-bonded NH₂ on Si", "at": "N134 N143 N152", "modes": 3, "harmonic_per_cm": {"r²SCAN+rVV10": 3498, "rev-vdW-DF2": 3391, "PBEsol": 3366}, "with_anharmonicity_per_cm": 3339, "harmonic_with_D_per_cm": 2529, "normal_intensity_km_per_mol": {"r²SCAN+rVV10": 0.0, "rev-vdW-DF2": 0.0, "PBEsol": 5.7}, "bond_Å": {"r²SCAN+rVV10": 1.011, "rev-vdW-DF2": 1.021, "PBEsol": 1.023}, "force_constant_eV_per_Å2": 41.8, "hydrogen_bond": "2.24 Å from H to N"}, {"assignment": "scissor of NH₂ on Si", "at": "N134 N143 N152", "modes": 3, "harmonic_per_cm": {"r²SCAN+rVV10": 1530, "rev-vdW-DF2": 1480, "PBEsol": 1442}, "range_per_cm": [1525, 1532], "by_field_per_cm": {"normal": 1532, "in_plane": 1525}, "harmonic_with_D_per_cm": 1147}, {"assignment": "rock of NH₂ on Si", "at": "N134 N143 N152", "modes": 3, "harmonic_per_cm": {"r²SCAN+rVV10": 875, "rev-vdW-DF2": 862, "PBEsol": 869}, "range_per_cm": [874, 909], "harmonic_with_D_per_cm": 697}, {"assignment": "Si–N stretch of NH₂ on Si", "at": "N134 N143 N152", "modes": 3, "harmonic_per_cm": {"r²SCAN+rVV10": 835, "rev-vdW-DF2": 810, "PBEsol": 827}, "range_per_cm": [833, 846], "by_field_per_cm": {"normal": 846, "in_plane": 833}, "harmonic_with_D_per_cm": 794, "bond_Å": {"r²SCAN+rVV10": 1.728, "rev-vdW-DF2": 1.741, "PBEsol": 1.732}, "force_constant_eV_per_Å2": 20.2}], "strongest_left_out_for_their_coupling": ["torsion of NH₂ on Si", "wag of NH₂ on Si"], "agreement": "rev-vdW-DF2's wavenumbers lie a mean 2.8% below r²SCAN+rVV10's, and it agrees on the order of 2 of 2 pairs of bands 20 to 200 cm⁻¹ apart. PBEsol's wavenumbers lie a mean 2.7% below r²SCAN+rVV10's, and it agrees on the order of 2 of 2 pairs of bands 20 to 200 cm⁻¹ apart."}, "after_the_step": {"moving_atoms": "Si₄C₅H₁₈N₃O₂", "modes_given": "56 of 96", "bands": [{"assignment": "antisymmetric N–H stretch of weakly hydrogen-bonded NH₂ on Si", "at": "N152", "modes": 1, "harmonic_per_cm": {"r²SCAN+rVV10": 3594, "rev-vdW-DF2": 3490, "PBEsol": 3502}, "with_anharmonicity_per_cm": 3435, "harmonic_with_D_per_cm": 2650, "bond_Å": {"r²SCAN+rVV10": 1.011, "rev-vdW-DF2": 1.021, "PBEsol": 1.022}, "force_constant_eV_per_Å2": 41.8, "hydrogen_bond": "2.40 Å from H to N or O"}, {"assignment": "antisymmetric N–H stretch of hydrogen-bonded NH₂ on Si", "at": "N143", "modes": 1, "harmonic_per_cm": {"r²SCAN+rVV10": 3584, "rev-vdW-DF2": 3478, "PBEsol": 3474}, "with_anharmonicity_per_cm": 3424, "harmonic_with_D_per_cm": 2640, "bond_Å": {"r²SCAN+rVV10": 1.012, "rev-vdW-DF2": 1.021, "PBEsol": 1.024}, "force_constant_eV_per_Å2": 41.6, "hydrogen_bond": "2.25 Å from H to N or O"}, {"assignment": "symmetric N–H stretch of weakly hydrogen-bonded NH₂ on Si", "at": "N152", "modes": 1, "harmonic_per_cm": {"r²SCAN+rVV10": 3484, "rev-vdW-DF2": 3381, "PBEsol": 3390}, "with_anharmonicity_per_cm": 3325, "harmonic_with_D_per_cm": 2518, "bond_Å": {"r²SCAN+rVV10": 1.013, "rev-vdW-DF2": 1.022, "PBEsol": 1.023}, "force_constant_eV_per_Å2": 41.4, "hydrogen_bond": "2.50 Å from H to N or O"}, {"assignment": "symmetric N–H stretch of hydrogen-bonded NH₂ on Si", "at": "N143", "modes": 1, "harmonic_per_cm": {"r²SCAN+rVV10": 3469, "rev-vdW-DF2": 3363, "PBEsol": 3357}, "with_anharmonicity_per_cm": 3309, "harmonic_with_D_per_cm": 2508, "bond_Å": {"r²SCAN+rVV10": 1.014, "rev-vdW-DF2": 1.024, "PBEsol": 1.026}, "force_constant_eV_per_Å2": 40.8, "hydrogen_bond": "2.17 Å from H to N or O"}, {"assignment": "N–H stretch of hydrogen-bonded NH on two Si", "at": "N134", "modes": 1, "harmonic_per_cm": {"r²SCAN+rVV10": 3281, "rev-vdW-DF2": 3163, "PBEsol": 3075}, "with_anharmonicity_per_cm": 3090, "harmonic_with_D_per_cm": 2396, "bond_Å": {"r²SCAN+rVV10": 1.028, "rev-vdW-DF2": 1.038, "PBEsol": 1.046}, "force_constant_eV_per_Å2": 35.4, "hydrogen_bond": "1.97 Å from H to N"}, {"assignment": "antisymmetric C–H stretch of CH₃ on C", "at": "C161", "modes": 2, "harmonic_per_cm": {"r²SCAN+rVV10": 3078, "rev-vdW-DF2": 2992, "PBEsol": 3013}, "range_per_cm": [3074, 3082], "with_anharmonicity_per_cm": 2948, "harmonic_with_D_per_cm": 2279, "normal_intensity_km_per_mol": {"r²SCAN+rVV10": 34, "rev-vdW-DF2": 35, "PBEsol": 27}, "in_plane_intensity_km_per_mol": {"PBEsol": 52}, "bond_Å": {"r²SCAN+rVV10": 1.095, "rev-vdW-DF2": 1.103, "PBEsol": 1.105}, "force_constant_eV_per_Å2": 29.4}, {"assignment": "antisymmetric C–H stretch of CH₃ on O", "at": "C171 C181", "modes": 4, "harmonic_per_cm": {"r²SCAN+rVV10": 3062, "rev-vdW-DF2": 2978, "PBEsol": 2989}, "range_per_cm": [3047, 3076], "by_field_per_cm": {"normal": 3073, "in_plane": 3060}, "with_anharmonicity_per_cm": 2929, "harmonic_with_D_per_cm": 2271, "normal_intensity_km_per_mol": {"r²SCAN+rVV10": 18, "rev-vdW-DF2": 14, "PBEsol": 11}, "in_plane_intensity_km_per_mol": {"PBEsol": 100}, "bond_Å": {"r²SCAN+rVV10": 1.095, "rev-vdW-DF2": 1.104, "PBEsol": 1.106}, "force_constant_eV_per_Å2": 29.2}, {"assignment": "antisymmetric C–H stretch of CH₂ on two C", "at": "C162", "share_percent": 61, "mixed_with": "antisymmetric C–H stretch of CH₃ on C (20%)", "modes": 1, "harmonic_per_cm": {"r²SCAN+rVV10": 3046, "rev-vdW-DF2": 2964, "PBEsol": 2981}, "with_anharmonicity_per_cm": 2915, "harmonic_with_D_per_cm": 2256, "normal_intensity_km_per_mol": {"r²SCAN+rVV10": 2.6, "rev-vdW-DF2": 0.7, "PBEsol": 1.0}, "in_plane_intensity_km_per_mol": {"PBEsol": 1.7}, "bond_Å": {"r²SCAN+rVV10": 1.096, "rev-vdW-DF2": 1.105, "PBEsol": 1.106}, "force_constant_eV_per_Å2": 28.8}, {"assignment": "antisymmetric C–H stretch of CH₂ on C and Si", "at": "C163", "modes": 1, "harmonic_per_cm": {"r²SCAN+rVV10": 3017, "rev-vdW-DF2": 2938, "PBEsol": 2959}, "with_anharmonicity_per_cm": 2887, "harmonic_with_D_per_cm": 2233, "normal_intensity_km_per_mol": {"r²SCAN+rVV10": 6.4, "rev-vdW-DF2": 2.7, "PBEsol": 4.6}, "in_plane_intensity_km_per_mol": {"PBEsol": 1.2}, "bond_Å": {"r²SCAN+rVV10": 1.1, "rev-vdW-DF2": 1.108, "PBEsol": 1.109}, "force_constant_eV_per_Å2": 28.4}, {"assignment": "symmetric C–H stretch of CH₂ on two C", "at": "C162", "modes": 1, "harmonic_per_cm": {"r²SCAN+rVV10": 3011, "rev-vdW-DF2": 2934, "PBEsol": 2944}, "with_anharmonicity_per_cm": 2879, "harmonic_with_D_per_cm": 2190, "normal_intensity_km_per_mol": {"r²SCAN+rVV10": 5.2, "rev-vdW-DF2": 7.6, "PBEsol": 3.0}, "in_plane_intensity_km_per_mol": {"PBEsol": 25}, "bond_Å": {"r²SCAN+rVV10": 1.096, "rev-vdW-DF2": 1.105, "PBEsol": 1.106}, "force_constant_eV_per_Å2": 28.8}, {"assignment": "symmetric C–H stretch of CH₃ on C", "at": "C161", "modes": 1, "harmonic_per_cm": {"r²SCAN+rVV10": 3001, "rev-vdW-DF2": 2922, "PBEsol": 2933}, "with_anharmonicity_per_cm": 2871, "harmonic_with_D_per_cm": 2156, "normal_intensity_km_per_mol": {"r²SCAN+rVV10": 3.3, "rev-vdW-DF2": 2.0, "PBEsol": 1.9}, "in_plane_intensity_km_per_mol": {"PBEsol": 34}, "bond_Å": {"r²SCAN+rVV10": 1.095, "rev-vdW-DF2": 1.104, "PBEsol": 1.105}, "force_constant_eV_per_Å2": 29.3}, {"assignment": "symmetric C–H stretch of CH₃ on O", "at": "C171 C181", "modes": 2, "harmonic_per_cm": {"r²SCAN+rVV10": 2979, "rev-vdW-DF2": 2901, "PBEsol": 2907}, "with_anharmonicity_per_cm": 2846, "harmonic_with_D_per_cm": 2133, "normal_intensity_km_per_mol": {"r²SCAN+rVV10": 32, "rev-vdW-DF2": 28, "PBEsol": 33}, "in_plane_intensity_km_per_mol": {"PBEsol": 110}, "bond_Å": {"r²SCAN+rVV10": 1.096, "rev-vdW-DF2": 1.105, "PBEsol": 1.107}, "force_constant_eV_per_Å2": 28.9}, {"assignment": "symmetric C–H stretch of CH₂ on C and Si", "at": "C163", "share_percent": 73, "mixed_with": "symmetric C–H stretch of CH₃ on O (24%)", "modes": 1, "harmonic_per_cm": {"r²SCAN+rVV10": 2978, "rev-vdW-DF2": 2901, "PBEsol": 2919}, "with_anharmonicity_per_cm": 2847, "harmonic_with_D_per_cm": 2165, "normal_intensity_km_per_mol": {"r²SCAN+rVV10": 3.2, "rev-vdW-DF2": 5.5, "PBEsol": 2.0}, "in_plane_intensity_km_per_mol": {"PBEsol": 9.2}, "bond_Å": {"r²SCAN+rVV10": 1.1, "rev-vdW-DF2": 1.108, "PBEsol": 1.109}, "force_constant_eV_per_Å2": 28.4}, {"assignment": "scissor of NH₂ on Si", "at": "N143 N152", "modes": 2, "harmonic_per_cm": {"r²SCAN+rVV10": 1529, "rev-vdW-DF2": 1481, "PBEsol": 1440}, "range_per_cm": [1524, 1530], "harmonic_with_D_per_cm": 1148}, {"assignment": "antisymmetric deformation of CH₃ on O", "at": "C171 C181", "modes": 4, "harmonic_per_cm": {"r²SCAN+rVV10": 1486, "rev-vdW-DF2": 1442, "PBEsol": 1422}, "range_per_cm": [1479, 1495], "harmonic_with_D_per_cm": 1072, "normal_intensity_km_per_mol": {"r²SCAN+rVV10": 4.5, "rev-vdW-DF2": 4.5, "PBEsol": 3.4}, "in_plane_intensity_km_per_mol": {"PBEsol": 29}}, {"assignment": "antisymmetric deformation of CH₃ on C", "at": "C161", "share_percent": 54, "mixed_with": "scissor of CH₂ on two C (28%)", "modes": 3, "harmonic_per_cm": {"r²SCAN+rVV10": 1484, "rev-vdW-DF2": 1440, "PBEsol": 1418}, "range_per_cm": [1478, 1494], "harmonic_with_D_per_cm": 1074, "normal_intensity_km_per_mol": {"r²SCAN+rVV10": 4.9, "rev-vdW-DF2": 4.7, "PBEsol": 6.2}, "in_plane_intensity_km_per_mol": {"PBEsol": 12}}, {"assignment": "umbrella of CH₃ on O", "at": "C171 C181", "modes": 2, "harmonic_per_cm": {"r²SCAN+rVV10": 1468, "rev-vdW-DF2": 1426, "PBEsol": 1404}, "range_per_cm": [1464, 1470], "normal_intensity_km_per_mol": {"r²SCAN+rVV10": 2.4, "rev-vdW-DF2": 2.1, "PBEsol": 5.1}, "in_plane_intensity_km_per_mol": {"PBEsol": 3.9}}, {"assignment": "scissor of CH₂ on C and Si", "at": "C163", "modes": 1, "harmonic_per_cm": {"r²SCAN+rVV10": 1434, "rev-vdW-DF2": 1397, "PBEsol": 1371}, "harmonic_with_D_per_cm": 1054, "normal_intensity_km_per_mol": {"r²SCAN+rVV10": 1.2, "rev-vdW-DF2": 1.0, "PBEsol": 1.0}, "in_plane_intensity_km_per_mol": {"PBEsol": 1.5}}, {"assignment": "umbrella of CH₃ on C", "at": "C161", "modes": 1, "harmonic_per_cm": {"r²SCAN+rVV10": 1387, "rev-vdW-DF2": 1354, "PBEsol": 1331}, "normal_intensity_km_per_mol": {"r²SCAN+rVV10": 1.4, "rev-vdW-DF2": 1.2, "PBEsol": 2.3}, "in_plane_intensity_km_per_mol": {"PBEsol": 3.1}}, {"assignment": "wag of CH₂ on two C", "at": "C162", "share_percent": 67, "modes": 1, "harmonic_per_cm": {"r²SCAN+rVV10": 1354, "rev-vdW-DF2": 1318, "PBEsol": 1300}, "normal_intensity_km_per_mol": {"r²SCAN+rVV10": 2.1, "rev-vdW-DF2": 2.1, "PBEsol": 1.8}, "in_plane_intensity_km_per_mol": {"PBEsol": 12}}, {"assignment": "twist of CH₂ on two C", "at": "C162", "share_percent": 66, "mixed_with": "twist of CH₂ on C and Si (19%)", "modes": 1, "harmonic_per_cm": {"r²SCAN+rVV10": 1328, "rev-vdW-DF2": 1287, "PBEsol": 1271}, "harmonic_with_D_per_cm": 974, "normal_intensity_km_per_mol": {"r²SCAN+rVV10": 0.1, "rev-vdW-DF2": 0.1, "PBEsol": 0.3}, "in_plane_intensity_km_per_mol": {"PBEsol": 0.7}}, {"assignment": "rock of CH₃ on C", "at": "C161", "share_percent": 33, "mixed_with": "twist of CH₂ on C and Si (31%)", "modes": 1, "harmonic_per_cm": {"r²SCAN+rVV10": 1235, "rev-vdW-DF2": 1199, "PBEsol": 1182}, "harmonic_with_D_per_cm": 1004}, {"assignment": "bend of NH on two Si", "at": "N134", "share_percent": 46, "mixed_with": "wag of CH₂ on C and Si (24%)", "modes": 1, "harmonic_per_cm": {"r²SCAN+rVV10": 1232, "rev-vdW-DF2": 1202, "PBEsol": 1194}}, {"assignment": "wag of CH₂ on C and Si", "at": "C163", "share_percent": 45, "mixed_with": "bend of NH on two Si (31%)", "modes": 1, "harmonic_per_cm": {"r²SCAN+rVV10": 1214, "rev-vdW-DF2": 1184, "PBEsol": 1168}, "normal_intensity_km_per_mol": {"r²SCAN+rVV10": 28, "rev-vdW-DF2": 20, "PBEsol": 5.7}, "in_plane_intensity_km_per_mol": {"PBEsol": 62}}, {"assignment": "rock of CH₃ on O", "at": "C171 C181", "modes": 4, "harmonic_per_cm": {"r²SCAN+rVV10": 1199, "rev-vdW-DF2": 1162, "PBEsol": 1155}, "range_per_cm": [1175, 1202], "harmonic_with_D_per_cm": 932}, {"assignment": "O–C stretch of CH₃ on O", "at": "C171 C181", "share_percent": 74, "modes": 2, "harmonic_per_cm": {"r²SCAN+rVV10": 1093, "rev-vdW-DF2": 1065, "PBEsol": 1090}, "range_per_cm": [1089, 1096], "bond_Å": {"r²SCAN+rVV10": 1.422, "rev-vdW-DF2": 1.428, "PBEsol": 1.418}, "force_constant_eV_per_Å2": 21.1}, {"assignment": "C–C stretch of CH₂ on C and Si", "at": "C163", "share_percent": 39, "mixed_with": "rock of CH₃ on C (23%)", "modes": 1, "harmonic_per_cm": {"r²SCAN+rVV10": 1080, "rev-vdW-DF2": 1053, "PBEsol": 1064}, "bond_Å": {"r²SCAN+rVV10": 1.531, "rev-vdW-DF2": 1.535, "PBEsol": 1.528}, "force_constant_eV_per_Å2": 16.9}, {"assignment": "C–C stretch of CH₃ on C", "at": "C161", "share_percent": 63, "mixed_with": "wag of CH₂ on C and Si (17%)", "modes": 1, "harmonic_per_cm": {"r²SCAN+rVV10": 1045, "rev-vdW-DF2": 1022, "PBEsol": 1029}, "harmonic_with_D_per_cm": 862, "normal_intensity_km_per_mol": {"r²SCAN+rVV10": 0.1, "rev-vdW-DF2": 0.1, "PBEsol": 0.0}, "bond_Å": {"r²SCAN+rVV10": 1.524, "rev-vdW-DF2": 1.529, "PBEsol": 1.522}, "force_constant_eV_per_Å2": 18.3}, {"assignment": "twist of CH₂ on C and Si", "at": "C163", "share_percent": 45, "mixed_with": "rock of CH₃ on C (27%)", "modes": 1, "harmonic_per_cm": {"r²SCAN+rVV10": 1011, "rev-vdW-DF2": 986, "PBEsol": 972}}, {"assignment": "antisymmetric Si–N stretch of NH on two Si", "at": "N134", "share_percent": 79, "modes": 1, "harmonic_per_cm": {"r²SCAN+rVV10": 978, "rev-vdW-DF2": 947, "PBEsol": 952}, "bond_Å": {"r²SCAN+rVV10": 1.713, "rev-vdW-DF2": 1.726, "PBEsol": 1.722}, "force_constant_eV_per_Å2": 20.2}, {"assignment": "rock of NH₂ on Si", "at": "N143 N152", "modes": 2, "harmonic_per_cm": {"r²SCAN+rVV10": 913, "rev-vdW-DF2": 900, "PBEsol": 894}, "range_per_cm": [900, 932], "by_field_per_cm": {"normal": 928, "in_plane": 912}, "harmonic_with_D_per_cm": 723}, {"assignment": "C–C stretch of CH₂ on C and Si", "at": "C163", "share_percent": 30, "mixed_with": "C–C stretch of CH₃ on C (24%); rock of CH₃ on C (24%)", "modes": 1, "harmonic_per_cm": {"r²SCAN+rVV10": 907, "rev-vdW-DF2": 883, "PBEsol": 886}, "normal_intensity_km_per_mol": {"r²SCAN+rVV10": 0.2, "rev-vdW-DF2": 0.1, "PBEsol": 0.4}, "bond_Å": {"r²SCAN+rVV10": 1.531, "rev-vdW-DF2": 1.535, "PBEsol": 1.528}, "force_constant_eV_per_Å2": 16.9}, {"assignment": "Si–N stretch of NH₂ on Si", "at": "N143 N152", "modes": 2, "harmonic_per_cm": {"r²SCAN+rVV10": 843, "rev-vdW-DF2": 817, "PBEsol": 833}, "range_per_cm": [838, 850], "by_field_per_cm": {"normal": 849, "in_plane": 842}, "harmonic_with_D_per_cm": 800, "bond_Å": {"r²SCAN+rVV10": 1.725, "rev-vdW-DF2": 1.738, "PBEsol": 1.73}, "force_constant_eV_per_Å2": 20.3}, {"assignment": "antisymmetric Si–O stretch of O on C and Si", "at": "O172", "share_percent": 40, "mixed_with": "skeletal bend at Si on C, N and two O (25%)", "modes": 1, "harmonic_per_cm": {"r²SCAN+rVV10": 825, "rev-vdW-DF2": 800, "PBEsol": 799}, "bond_Å": {"r²SCAN+rVV10": 1.648, "rev-vdW-DF2": 1.662, "PBEsol": 1.657}, "force_constant_eV_per_Å2": 22.6}, {"assignment": "symmetric Si–N stretch of NH on two Si", "at": "N134", "share_percent": 24, "mixed_with": "skeletal bend at Si on C, N and two O (23%); antisymmetric Si–O stretch of O on C and Si (20%)", "modes": 1, "harmonic_per_cm": {"r²SCAN+rVV10": 813, "rev-vdW-DF2": 789, "PBEsol": 794}, "normal_intensity_km_per_mol": {"r²SCAN+rVV10": 1.2, "rev-vdW-DF2": 2.4, "PBEsol": 0.7}, "bond_Å": {"r²SCAN+rVV10": 1.725, "rev-vdW-DF2": 1.738, "PBEsol": 1.733}, "force_constant_eV_per_Å2": 18.6}, {"assignment": "symmetric Si–N stretch of NH on two Si", "at": "N134", "share_percent": 19, "mixed_with": "antisymmetric Si–O stretch of O on C and Si (18%)", "modes": 1, "harmonic_per_cm": {"r²SCAN+rVV10": 775, "rev-vdW-DF2": 751, "PBEsol": 751}, "bond_Å": {"r²SCAN+rVV10": 1.723, "rev-vdW-DF2": 1.736, "PBEsol": 1.731}, "force_constant_eV_per_Å2": 18.9}, {"assignment": "symmetric Si–O stretch of O on C and Si", "at": "O182", "share_percent": 34, "mixed_with": "Si–C stretch of CH₂ on C and Si (27%); skeletal bend at Si on C, N and two O (16%)", "modes": 1, "harmonic_per_cm": {"r²SCAN+rVV10": 768, "rev-vdW-DF2": 744, "PBEsol": 746}, "harmonic_with_D_per_cm": 708, "bond_Å": {"r²SCAN+rVV10": 1.655, "rev-vdW-DF2": 1.671, "PBEsol": 1.668}, "force_constant_eV_per_Å2": 21.7}, {"assignment": "rock of CH₂ on C and Si", "at": "C163", "share_percent": 51, "mixed_with": "rock of CH₂ on two C (15%)", "modes": 1, "harmonic_per_cm": {"r²SCAN+rVV10": 681, "rev-vdW-DF2": 668, "PBEsol": 656}}], "strongest_left_out_for_their_coupling": ["wag of NH₂ on Si", "bend of NH on two Si", "skeletal bend at Si on four N", "symmetric Si–O stretch of O on C and Si", "torsion of NH₂ on Si", "skeletal bend at Si on C, N and two O"], "agreement": "rev-vdW-DF2's wavenumbers lie a mean 2.7% below r²SCAN+rVV10's, and it agrees on the order of 127 of 127 pairs of bands 20 to 200 cm⁻¹ apart. PBEsol's wavenumbers lie a mean 3.1% below r²SCAN+rVV10's, and it agrees on the order of 127 of 127 pairs of bands 20 to 200 cm⁻¹ apart."}, "difference_spectrum": {"about": "r²SCAN+rVV10's harmonic spectrum of the moving groups alone, after the step less before, for a field along the normal, with Gaussian lines 20 cm⁻¹ wide at half height. These are its largest peaks above 1140 cm⁻¹ that come from the bands given, each as the km/mol of one line of the same height. A band that only shifts makes a loss beside a gain, though one of the two can be too low or too weak to be listed. Gases aren't included. Nor are any groups that were held, whose intensities can change by as much or more, as an adsorbate screens or turns them.", "peaks": [{"per_cm": 3605, "mostly": "antisymmetric N–H stretch of weakly hydrogen-bonded NH₂ on Si"}, {"per_cm": 3584, "mostly": "antisymmetric N–H stretch of hydrogen-bonded NH₂ on Si"}, {"per_cm": 3470, "mostly": "symmetric N–H stretch of hydrogen-bonded NH₂ on Si"}, {"per_cm": 3281, "mostly": "N–H stretch of hydrogen-bonded NH on two Si"}, {"per_cm": 3077, "gain": 46, "mostly": "antisymmetric C–H stretch of CH₃ on C"}, {"per_cm": 3013, "mostly": "antisymmetric C–H stretch of CH₂ on C and Si"}, {"per_cm": 2980, "gain": 35, "mostly": "symmetric C–H stretch of CH₃ on O"}, {"per_cm": 1533, "mostly": "scissor of NH₂ on Si"}, {"per_cm": 1482, "gain": 9.3, "mostly": "antisymmetric deformation of CH₃ on C"}, {"per_cm": 1387, "gain": 1.4, "mostly": "umbrella of CH₃ on C"}, {"per_cm": 1354, "gain": 2.1, "mostly": "wag of CH₂ on two C"}, {"per_cm": 1231, "mostly": "bend of NH on two Si"}], "held_groups": "By PBEsol's forces in fields of ±0.1 V/Å, and with each bond as a local mode, the held bonds' stretches' summed normal intensity goes from 231 to 214 km/mol for 21 N–H."}, "run_times": ["r²SCAN+rVV10 relaxation in VASP, after a rough warm-up in PBEsol, 2 runs (159 to 179 atoms): 837 to 1,117 s each on 32 vCPUs (AMD EPYC).", "r²SCAN+rVV10 force constants and dipole derivatives by finite differences in VASP, after a rough warm-up in PBEsol, 16 runs (159 to 179 atoms): 1,017 to 7,637 s each on 32 vCPUs (AMD EPYC, Intel Xeon).", "rev-vdW-DF2 relaxation in VASP, after a rough warm-up in PBEsol, 2 runs (159 to 179 atoms): 1,133 to 1,332 s each on 16 vCPUs (AMD EPYC, Intel Xeon).", "rev-vdW-DF2 force constants and dipole derivatives by finite differences in VASP, after a rough warm-up in PBEsol, 12 runs (159 to 179 atoms): 921 to 9,237 s each on 16 vCPUs (AMD EPYC, Intel Xeon).", "PBEsol relaxation in VASP, after a rough warm-up in PBEsol, 2 runs (159 to 179 atoms): 748 to 963 s each on 16 vCPUs (AMD EPYC).", "PBEsol force constants and dipole derivatives by finite differences in VASP, after a rough warm-up in PBEsol, 12 runs (159 to 179 atoms): 555 to 8,244 s each on 16 vCPUs (AMD EPYC, Intel Xeon).", "PBEsol Born charges by perturbation theory in VASP, after a rough warm-up in PBEsol, 2 runs (159 to 179 atoms): 4,001 to 5,949 s each on 16 vCPUs (AMD EPYC).", "PBEsol forces in two fields along the normal in VASP, after a rough warm-up in PBEsol, 2 runs (159 to 179 atoms): 367 to 639 s each on 16 vCPUs (AMD EPYC)."]}